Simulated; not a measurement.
{"title": "The residual resistivity of WC (WC type) with Cl on sites of C, 5.9 for each 100 of all its sites, which is 12% of its C sites", "composition, at.%": {"W": 50.0, "C": 44.1, "Cl": 5.9}, "the perfect crystal": "WC (WC type), P-6m2 (187)", "series": ["The residual resistivity of WC (WC type) with Cl on sites of C", "The residual resistivity of WC (WC type) with defects, about 6 for each 100 of all the crystal's sites", "The residual resistivity of carbides with Cl on sites of C, about 6 for each 100 of all the crystal's sites"], "method": "The Kubo–Greenwood formula, summed by our own script on the levels and velocities of plane-wave PAW DFT in VASP 6.6.1, in r²SCAN, PBEsol and LDA, all on structures that PBEsol relaxed at 520 eV on 2×2×2 k-points. Each method has one self-consistent run on each cell, on 8 other inequivalent k-points, at 400 eV, with a Gaussian smearing of 0.1 eV and the PBE PAW datasets C, Cl and W. The runs have no spin, and no moments were tried. A periodic cell conducts perfectly by itself, so each one's conductivity, as a mean over directions, was summed with an added scattering rate η of 0.1 to 0.5 eV (a Lorentzian's half width), and fitted to 1/(ρ + aη) + cη. The result is the cells' mean ρ, and the extrapolation is our own. The atoms are at rest, so it leaves out phonons, as well as grain boundaries, surfaces, spin–orbit coupling and localisation beyond the cell.", "structures found by": "Three supercells of different shapes each had 102 W and 102 C sites. In each, 12 random C atoms were replaced by Cl. Each cell was shaken and relaxed on the learned potential PET-MAD, and PBEsol then relaxed its atoms and its cell. The disorder is frozen in, and wasn't annealed. We didn't calculate whether the crystal would hold so much, or would hold it in this form, so a real film may instead have other defects, clusters or a second phase.", "our tests": "We compared about 680 of our results with about 3 defects for each 100 sites, in PBEsol, with the dilute limit by another method and program, which they needn't match exactly. In hosts with ample carriers, about 530 defects with no spin gave a median of 0.99 times that limit, with four fifths between 0.78 and 1.22 times, and all between 0.3 and 2.5. Another 70 weak scatterers, whose limit is under 5 µΩ·cm, gave 0.8 to 2.3 times, and 34 that were run with spin 0.2 to 1.9. In semimetals and other hosts with few carriers, 46 gave 0.1 to 3.3 times. That leaves out the cases that we call unresolved and ten whose guests lay in another place, and no larger amount was compared. The functionals share these errors, so their spread is no bound on them.", "lab check": "This method narrowly passed its lab check on crystals. r²SCAN (or PBEsol, for three with moments) was off by a factor of 1.32 on average, where our limit for passing is 1.35, against the measured residual resistivities of 21 crystals with 2 to 26% of vacancies or solutes. It gave 0.6 to 1.3 times the measured value, but 3.5 times for one nitride whose perfect crystal is unstable. It put in the right order all ten pairs that differ only in amount, and whose measured values differ by over 20%. None had interstitials or exchanged atoms, and none was of NiAl, TiN, Ru, Mo, Rh or Ir.", "doubts": ["Some of these results are doubtful; see the notes after them."], "results": {"r²SCAN": {"the residual resistivity, in µΩ·cm": 97.2, "the same from each cell alone, µΩ·cm": [126, 93.8, 71.7], "the same from η of 0.2 to 0.6 eV, µΩ·cm": 105, "the same for the perfect crystal, which should give zero, µΩ·cm": 1.4, "states at the Fermi level, per eV and atom": 0.24, "the perfect crystal's states there": 0.12}, "PBEsol": {"the residual resistivity, in µΩ·cm": 94.3, "the same from each cell alone, µΩ·cm": [122, 90.8, 69.9], "the same from η of 0.2 to 0.6 eV, µΩ·cm": 101, "the same for the perfect crystal, which should give zero, µΩ·cm": 1.1, "states at the Fermi level, per eV and atom": 0.26, "the perfect crystal's states there": 0.15}, "LDA": {"the residual resistivity, in µΩ·cm": 94.5, "the same from each cell alone, µΩ·cm": [122, 90.9, 70.2], "the same from η of 0.2 to 0.6 eV, µΩ·cm": 101, "the same for the perfect crystal, which should give zero, µΩ·cm": 0.9, "states at the Fermi level, per eV and atom": 0.26, "the perfect crystal's states there": 0.16}}, "the methods' range, as % of their mean": 3, "the resistivity over the number of defects for each 100 of all the sites, µΩ·cm": {"r²SCAN": 17, "PBEsol": 16, "LDA": 16}, "the relaxed cells, in PBEsol": {"density, g/cm³": 15.4, "the perfect crystal's density, g/cm³": 15.8, "swelling over the perfect crystal with as many sites, % by volume (unsure by 0.5 points or more)": 4.3, "the largest principal strain of any cell against the perfect crystal, at equal volumes, % (unsure by up to 2 points)": 0.2, "rms move of the atoms from their sites, Å": 0.07, "shortest and typical distance from an atom of the first element to the nearest of the second, Å": {"Cl–Cl": [2.83, 3.0], "Cl–C": [2.78, 2.86], "Cl–W": [2.24, 2.3], "C–C": [2.81, 2.85], "C–W": [2.07, 2.16], "W–W": [2.67, 2.81]}}, "the first cell": {"vectors, Å": [[8.816, -0.002, -8.616], [5.874, 10.168, 5.742], [7.351, -7.634, 8.619]], "atoms, Å": [["C", 16.14, -5.89, 1.43], ["C", 14.73, -3.42, -1.39], ["C", 10.3, -5.92, 7.17], ["C", 2.93, 1.75, 1.39], ["C", 11.78, 1.71, -4.34], ["C", 8.84, -3.41, 4.34], ["C", 8.82, -3.4, 7.19], ["C", 17.6, -3.4, 1.42], ["C", 7.39, -0.86, 1.43], ["C", 7.4, -0.85, 4.34], ["C", 7.39, -0.87, 7.22], ["C", 13.21, -5.92, 4.3], ["C", 5.85, 1.7, -1.47], ["C", 5.9, 1.69, 1.4], ["C", 5.93, 1.67, 4.3], ["C", 14.75, 1.68, -1.39], ["C", 4.38, 4.25, 1.41], ["C", 19.04, -0.85, 4.3], ["C", 11.78, -3.42, 1.48], ["C", 11.76, -3.4, 4.32], ["C", 11.73, -3.39, 7.16], ["C", 10.31, -0.88, 1.47], ["C", 10.3, -0.88, 4.32], ["C", 10.29, -0.88, 7.19], ["C", 10.26, -0.84, 10.04], ["C", 8.77, 1.74, -4.35], ["C", 8.79, 1.73, -1.45], ["C", 8.79, 1.67, 1.45], ["C", 8.84, 1.63, 4.31], ["C", 8.83, 1.64, 7.2], ["C", 17.62, 1.65, 1.46], ["C", 7.33, 4.25, -1.46], ["C", 7.34, 4.24, 4.25], ["C", 7.34, 4.19, 7.19], ["C", 13.19, -0.84, 10.01], ["C", 5.86, 6.8, 4.29], ["C", 14.69, -3.4, 1.45], ["C", 14.68, -3.38, 4.31], ["C", 13.29, -0.85, -1.36], ["C", 13.27, -0.88, 1.49], ["C", 13.23, -0.87, 4.32], ["C", 13.21, -0.85, 7.16], ["C", 11.79, 1.68, 1.47], ["C", 11.78, 1.64, 4.3], ["C", 11.76, 1.64, 7.2], ["C", 11.73, 1.66, 10.06], ["C", 20.53, 1.71, 4.29], ["C", 10.24, 4.26, -4.32], ["C", 10.26, 4.26, -1.44], ["C", 10.3, 4.28, 1.45], ["C", 10.28, 4.18, 10.08], ["C", 16.15, -0.83, 7.16], ["C", 8.81, 6.81, 1.38], ["C", 8.8, 6.82, 4.25], ["C", 8.8, 6.77, 7.15], ["C", 1.45, -0.81, 1.37], ["C", 16.16, -0.87, 1.46], ["C", 16.14, -0.85, 4.31], ["C", 14.73, 1.67, 1.48], ["C", 14.69, 1.67, 4.33], ["C", 14.68, 1.68, 7.18], ["C", 14.68, 1.7, 10.03], ["C", 13.25, 4.22, -1.44], ["C", 13.25, 4.23, 1.46], ["C", 13.29, 4.2, 4.28], ["C", 13.26, 4.21, 7.2], ["C", 13.24, 4.23, 10.07], ["C", 7.32, -5.93, 7.19], ["C", 11.71, 6.81, -1.44], ["C", 11.74, 6.8, 1.43], ["C", 11.79, 6.8, 4.27], ["C", 5.92, -3.4, 4.35], ["C", 10.28, 9.34, 1.41], ["C", 4.41, -0.81, -1.47], ["C", 4.44, -0.82, 1.38], ["C", 17.61, 1.68, 4.32], ["C", 17.6, 1.7, 7.18], ["C", 16.16, 4.17, 1.47], ["C", 16.16, 4.19, 4.35], ["C", 16.16, 4.22, 7.2], ["C", 10.29, -5.91, 4.3], ["C", 14.68, 6.76, 1.42], ["C", 8.82, -3.44, -1.41], ["C", 8.85, -3.41, 1.48], ["C", 13.14, 9.34, -1.45], ["C", 7.29, -0.8, -4.32], ["C", 7.33, -0.82, -1.45], ["C", 19.1, 4.2, 4.34], ["C", 13.21, -5.94, 1.45], ["C", 11.77, -3.45, -1.36], ["Cl", 4.51, -0.84, 4.29], ["Cl", 4.33, 4.23, 4.27], ["Cl", 10.28, -0.86, -1.38], ["Cl", 7.33, 4.22, 1.36], ["Cl", 14.58, 6.79, -1.45], ["Cl", 11.73, 1.77, -1.33], ["Cl", 10.3, 4.2, 4.3], ["Cl", 10.32, 4.19, 7.16], ["Cl", 11.8, -3.46, -4.22], ["Cl", 7.32, 9.37, 4.25], ["Cl", 5.96, -3.37, 1.4], ["Cl", 10.24, -0.79, -4.32], ["W", 16.06, -7.58, 0.04], ["W", 5.88, -5.1, 5.78], ["W", 4.4, -2.56, 2.79], ["W", 10.35, -7.57, 5.66], ["W", 3.01, 0.06, 0.0], ["W", 2.94, 0.1, 2.73], ["W", 8.83, -5.09, 2.89], ["W", 8.82, -5.09, 5.75], ["W", 8.8, -5.08, 8.6], ["W", 7.46, -2.49, -0.07], ["W", 7.45, -2.51, 2.96], ["W", 7.37, -2.56, 5.78], ["W", 13.19, -7.61, 2.86], ["W", 5.86, 0.02, -2.9], ["W", 5.88, 0.0, -0.04], ["W", 5.99, 0.03, 2.79], ["W", 6.0, 0.03, 5.84], ["W", 4.41, 2.56, -0.04], ["W", 4.43, 2.46, 2.78], ["W", 19.0, -2.5, 2.79], ["W", 11.77, -5.11, 0.05], ["W", 11.75, -5.09, 2.88], ["W", 11.75, -5.08, 5.73], ["W", 10.19, -2.72, -2.79], ["W", 10.31, -2.64, 0.11], ["W", 10.31, -2.56, 2.91], ["W", 10.29, -2.56, 5.75], ["W", 10.27, -2.55, 8.6], ["W", 8.71, 0.06, -5.83], ["W", 8.65, 0.11, -2.88], ["W", 8.77, 0.04, 0.07], ["W", 8.85, -0.03, 2.9], ["W", 8.84, -0.04, 5.77], ["W", 8.82, -0.03, 8.63], ["W", 7.32, 2.57, -2.9], ["W", 7.32, 2.46, -0.09], ["W", 7.36, 2.46, 2.92], ["W", 7.39, 2.53, 5.76], ["W", 13.14, -2.51, 8.53], ["W", 5.84, 5.19, 2.84], ["W", 5.94, 5.02, 5.73], ["W", 14.68, -5.09, 0.02], ["W", 14.67, -5.07, 2.87], ["W", 13.32, -2.58, -2.69], ["W", 13.24, -2.57, 0.06], ["W", 13.23, -2.56, 2.9], ["W", 13.22, -2.55, 5.73], ["W", 11.91, 0.06, -2.85], ["W", 11.86, -0.06, 0.16], ["W", 11.78, -0.03, 2.91], ["W", 11.77, -0.04, 5.75], ["W", 11.74, -0.02, 8.61], ["W", 11.73, 0.0, 11.47], ["W", 10.27, 2.56, -5.77], ["W", 10.21, 2.59, -2.95], ["W", 10.18, 2.62, 0.07], ["W", 10.3, 2.44, 2.82], ["W", 10.31, 2.32, 5.75], ["W", 10.28, 2.43, 8.69], ["W", 16.14, -2.53, 5.73], ["W", 8.87, 5.15, -0.09], ["W", 8.82, 5.2, 2.83], ["W", 8.66, 5.16, 5.72], ["W", 8.72, 4.99, 8.64], ["W", 7.32, 7.58, 2.77], ["W", 7.41, 7.59, 5.71], ["W", 16.16, -2.56, 0.02], ["W", 16.14, -2.55, 2.87], ["W", 14.73, -0.02, 0.05], ["W", 14.7, -0.02, 2.9], ["W", 14.68, -0.01, 5.74], ["W", 14.68, 0.0, 8.58], ["W", 13.35, 2.47, -2.86], ["W", 13.33, 2.57, 0.09], ["W", 13.24, 2.51, 2.9], ["W", 13.23, 2.51, 5.75], ["W", 13.22, 2.52, 8.61], ["W", 13.13, 2.58, 11.42], ["W", 11.66, 5.14, -2.82], ["W", 11.76, 5.09, -0.01], ["W", 11.83, 5.13, 2.8], ["W", 11.99, 5.07, 5.66], ["W", 11.83, 5.03, 8.76], ["W", 10.26, 7.65, -0.03], ["W", 10.28, 7.66, 2.83], ["W", 10.23, 7.67, 5.64], ["W", 17.61, -0.01, 2.88], ["W", 17.6, 0.0, 5.74], ["W", 16.18, 2.5, 0.04], ["W", 16.16, 2.51, 2.91], ["W", 16.15, 2.52, 5.76], ["W", 16.15, 2.54, 8.6], ["W", 14.7, 5.0, 0.07], ["W", 14.71, 5.05, 2.89], ["W", 14.73, 5.05, 5.77], ["W", 13.1, 7.68, -2.96], ["W", 13.11, 7.69, 0.05], ["W", 13.23, 7.65, 2.86], ["W", 19.07, 2.51, 2.89], ["W", 19.06, 2.54, 5.75], ["W", 17.64, 4.95, 2.98], ["W", 16.18, 7.63, -0.07]]}, "notes_on_the_results": {"doubts": ["In r²SCAN, PBEsol and LDA the cells differ so much that the value is over 15% unsure."]}, "run_times": ["relaxations with the learned potential PET-MAD, and not DFT, 4 runs (204 atoms): 18 to 23 s each on 4 vCPUs (Intel Xeon).", "PBEsol relaxation, in VASP, 4 runs (204 atoms): 679 to 2,389 s each on 32 vCPUs (AMD EPYC, Intel Xeon).", "r²SCAN single point with optical matrix elements, in VASP, 6 runs (204 atoms): 1,204 to 1,970 s each on 32 vCPUs (AMD EPYC, Intel Xeon).", "PBEsol single point with optical matrix elements, in VASP, 6 runs (204 atoms): 827 to 1,366 s each on 32 vCPUs (AMD EPYC, Intel Xeon).", "LDA single point with optical matrix elements, in VASP, 6 runs (204 atoms): 885 to 1,571 s each on 32 vCPUs (AMD EPYC, Intel Xeon)."]}